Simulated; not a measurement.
{"formula": "TiIr2Al3", "space_group": "Pmc2_1", "property": "Mössbauer parameters", "of": {"nucleus": "193Ir"}, "method": {"name": "r²SCAN", "program": "dft", "known_error": "These runs use's own PAW data, which differ from the ground state's."}, "notes": ["Spin–orbit coupling is left out, which can move the gradients at and beside Ir. In our tests it moved some heavy elements' by next to nothing, and Bi's in Bi₂Se₃ by over half."], "values": {"sites": {"Ir1": {"isomer_shift_mm_per_s": 0.54, "quadrupole_splitting_mm_per_s": -2.83, "Vzz_1e21_V_per_m2": -17.0, "asymmetry": 0.71, "Vzz_axis": "towards a neighbouring Al"}, "Ir2": {"isomer_shift_mm_per_s": 1.18, "quadrupole_splitting_mm_per_s": 3.61, "Vzz_1e21_V_per_m2": 23.2, "asymmetry": 0.21, "Vzz_axis": "at 83° to its shortest bond (to Al)"}}, "mean_isomer_shift_mm_per_s": 0.86}, "structure": {"cell": {"a": 4.061, "b": 7.862, "c": 5.662}, "sites": [["Ti", "2a", 0, 0.0946, 0], ["Ir", "2a", 0, 0.4082, 0.1929], ["Ir", "2b", 0.5, 0.0855, 0.7007], ["Al", "2a", 0, 0.2798, 0.5918], ["Al", "2b", 0.5, 0.2262, 0.2979], ["Al", "2b", 0.5, 0.4, 0.8841]], "relaxed_in": "r²SCAN", "starting_structure": "a calculated one from the Alexandria database"}, "ground_state": {"method": "r²SCAN", "program": "dft", "energy_above_hull_meV_per_atom": 93, "magnetic_order": "none"}, "notes_on_the_results": {"notes": ["The parameters are for atoms at rest. Velocities are for the γ ray of 73 keV. The splitting has the sign of eQVzz, for the ground level's tabulated quadrupole moment Q of +751 mb (Stone, IAEA, INDC(NDS)-0833, 2021). A site's number counts its element's sites in the structure's order.", "By Löwdin's projections in the DFT code, Ir1's d orbitals hold 8.19 electrons, and dxy + dx²−y² − (dxz + dyz)/2 − dz² is +0.02, with z along the axis of Vzz; Ir2's d orbitals hold 8.11 electrons, and dxy + dx²−y² − (dxz + dyz)/2 − dz² is +0.04, with z along the axis of Vzz. These counts move charge from anions to cations, so they compare only between sites with like neighbours, and to about 0.03 electron. A positive imbalance makes Vzz more positive, but uneven p orbitals, which aren't counted, often outweigh it.", "The isomer shift is against Ir metal, from the density at the nucleus by a straight line that is fitted to the measured shifts of 7 sites. So few sites make the known error itself unsure, and five of them are complex ions, which we calculated in salts of our own choice."]}, "run_times": {"this_property": ["r²SCAN single point with electric field gradients (12 atoms, 1,056 k-points): 2.6 min on 4 vCPUs (Intel Xeon).", "r²SCAN single point with electric field gradients on a coarser k-mesh as a check (12 atoms, 490 k-points): 30 s on 4 vCPUs (Intel Xeon).", "r²SCAN single point (12 atoms, 490 k-points): 50 s on 4 vCPUs (AMD EPYC).", "Together these used 16 vCPU-minutes."]}}